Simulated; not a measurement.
{"formula": "Ba2YGaTe5", "space_group": "Cmc2_1", "property": "point defect", "of": {"defect": "Mg on Y's site"}, "method": {"name": "r²SCAN+rVV10 supercell at one k-point, searched from several starting structures in PBEsol, corrected for its size, and set against HSE06's band edges", "program": "VASP 6.6.1, with our DFT code for the band edges and the permittivity, and pydefect 0.10.1 for the correction", "known_error": "Twenty-four acceptors' levels were 0.26 eV from measured ones on average, and mostly too deep, and localised holes were up to 0.8 eV too deep; formation energies were 0.5 eV off for Schottky and Frenkel pairs, nearly all in halides, and a like calculation of neutral oxygen vacancies was 0.8 eV off."}, "notes": ["Charges from +1 to −1 were calculated, in a supercell of 54 atoms whose images lie 12.1 Å apart. There, at one mean-value k-point, away from Γ, VASP relaxed nine defect structures with PBEsol, and then, with r²SCAN+rVV10, the best at each charge that the defect held. A relaxation stops, often at its first step in the second functional, once it is predicted to gain under 4 meV more in the first or 8 meV in the second, and that gain is counted. One that runs out of steps may have up to 50 meV left. The size correction (after Kumagai and Oba) uses a static permittivity of 13.4 to 14.4 by axis.", "The remaining notes are on the crystal's structure and ground state.", "Without spin–orbit coupling, a narrow gap in r²SCAN+rVV10 of a compound of Sb, Te, Hg or Tl can be too wide as well as too narrow.", "With spin–orbit coupling a gap in r²SCAN+rVV10 is usually too narrow, so it needn't be nearer the real one than the gap without."], "caution": "Some of these results are doubtful; see the notes after them.", "structure": {"cell": {"a": 4.467, "b": 20.16, "c": 14.149}, "sites": [["Ba", "4a", 0, 0.1215, 0], ["Ba", "4a", 0, 0.1268, 0.3612], ["Y", "4a", 0, 0.204, 0.6625], ["Ga", "4a", 0, 0.4405, 0.2609], ["Te", "4a", 0, 0.0439, 0.653], ["Te", "4a", 0, 0.2969, 0.0175], ["Te", "4a", 0, 0.3126, 0.3168], ["Te", "4a", 0, 0.3518, 0.6795], ["Te", "4a", 0, 0.4984, 0.9207]], "relaxed_in": "r²SCAN+rVV10", "starting_structure": "a measured one from the Crystallography Open Database"}, "values": {"host_band_gap_eV": 1.08, "stable_charges": [1, 0, -1], "transition_levels": [{"charges": "+1/0", "above_valence_band_eV": null, "below_conduction_band_eV": null}, {"charges": "0/-1", "above_valence_band_eV": 0.24, "below_conduction_band_eV": 0.84}], "formation_energy_with_fermi_level_at_valence_band_top_eV": {"+1": 0.9, "0": 0.92, "-1": 1.16}, "formation_energy_with_fermi_level_in_mid_gap_eV": 0.62, "growth_for_these_energies": {"favours_the_defect": "most", "chemical_potentials_from_elements_at_0_K_eV": {"Mg": -2.02, "Y": -4.26}, "in_equilibrium_with": ["solid BaGa₂Te₄ (structure by analogy)", "solid BaY₂Te₄ from the Materials Project", "solid BaTe₂ from the Materials Project", "solid Ba₂MgTe₃ from Alexandria"]}, "unpaired_electrons": {"+1": 0, "0": 1, "-1": 0}}, "ground_state": {"method": "r²SCAN+rVV10", "program": "our DFT code", "energy_above_hull_meV_per_atom": 0, "magnetic_order": "none"}, "notes_on_the_results": {"notes": ["Aligned by the mean electrostatic potential, HSE06's valence-band top lies 0.23 eV below r²SCAN+rVV10's, and its conduction-band bottom 0.17 eV above r²SCAN+rVV10's, whose gap is 0.68 eV with the supercell's settings. These values leave out spin–orbit coupling, which narrows the ground state's gap by 0.23 eV. Unless it is said below, a deep level stays put while those edges move, so its depth changes by that edge's shift.", "The level (+1/0) isn't settled, since if the localised hole comes out too deep, it comes out too near the valence band. The crossing (+1/−1) doesn't depend on that, and lies 0.13 eV above the valence-band top. At the level (0/−1) the hole is localised on a single Te (one with 4 Ba and 1 Mg neighbours). Its energy is taken from the orbital that it empties, in the distorted cell with that orbital filled, since r²SCAN would spread it out, and moves with the valence-band top from r²SCAN to HSE06. In our tests holes that spread this far over their neighbours came out 0.2 to 0.3 eV too deep in a cell of the usual size. So this acceptor may really be shallow.", "At a charge of −1, it has 6 Te at 2.86 to 3.17 Å, where Y had 6 Te at 2.99 to 3.23 Å. At a charge of +1, it has 5 Te at 2.83 to 2.95 Å and 1 Ga at 3.43 Å, where Y had 6 Te at 2.99 to 3.23 Å (of which 1 Te is now 3.52 Å away), and lies 0.7 Å off the site, and 2 Te atoms have moved 0.7 to 0.9 Å towards the defect's site, and two Te have formed a bond of 2.85 Å. At a charge of 0 the defect has the localised hole. 42% of its orbital is on one Te, with 25% in all on two more Te, up to 4.4 Å away. The first Te's bond to Mg, of 2.86 Å, lengthens by 0.03 Å, and its 4 bonds to Ba, of 3.41 Å, lengthen by 0.12 Å.", "The following capture's numbers are only for information, and aren't settled, since the carrier is loosely trapped, and in GaN such a one's emission came out 0.8 eV too low. At a charge of 0 the defect can capture an electron from the conduction-band bottom, which frees 0.84 eV. The atoms then move, by 3.9 amu^½ Å in mass-weighted distance, and give 0.31 eV to phonons, so the emission peaks at 0.54 eV. Of that relaxation, 0.11 eV is the correction for the cell's size, mostly for the ions' polarisation beyond it. The motion and its forces are only those within the cell. By the forces that set off that motion, the phonons' mean energy is 14 meV, and so the Huang–Rhys factor is 21. That makes the band 0.16 eV wide at half its height in the cold, and 0.30 eV at 300 K. The two states' parabolas cross 0.24 eV up, which is the classical barrier to capture without light. Any error in HSE06's gap passes into these energies.", "These numbers aren't settled, and are only for information. Counted from the valence-band top, the runs put the level (+1/0) at 0.02 eV.", "The charge 0 is stable by only 0.11 eV, which is within this method's error, so it may not be stable at all. This Mg has no valence electron left to give once the defect's charge is −1, so at +1 the further holes are on the host's atoms. Only the nearest neighbours are listed, so longer bonds may be left out."]}, "run_times": {"this_property": ["Our DFT code, r²SCAN single point (18 atoms, 20 k-points): 29 s on 4 vCPUs (AMD EPYC).", "Our DFT code, r²SCAN single point (18 atoms, 81 k-points): 22 s on 16 vCPUs (AMD EPYC).", "Our DFT code, r²SCAN single point with band energies, 2 runs (18 atoms, 40 k-points): 23 s (bands at 16 k-points) and 54 s (bands at 66 k-points) on 16 vCPUs (AMD EPYC).", "Our DFT code, r²SCAN single point with band energies (18 atoms, 40 k-points, bands at 4 k-points): 37 s on 4 vCPUs (AMD EPYC 9R45).", "Our DFT code, HSE06 single point with band energies (18 atoms, 24 k-points, bands at 1 k-point): 4.0 min on 32 vCPUs (AMD EPYC).", "Our DFT code, r²SCAN DFPT Γ-point phonons, permittivity and Born charges with their ground state (18 atoms, 81 k-points, further k-points of its own for the field's response): 16 s on one H100 GPU.", "pydefect, finite-size charge corrections, 15 runs: 3 to 4 s each on 4 vCPUs (AMD EPYC), summing to 47 s.", "Its runs, timed or not, include those on the perfect crystal, and any on an element, but not those behind its hull of competing phases."]}}